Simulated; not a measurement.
{"formula": "LuAsO4", "space_group": "I4_1/amd", "property": "dielectric response", "method": {"name": "r²SCAN perturbation theory, at 0 K", "program": "dft", "known_error": "In our tests against measurements, in r²SCAN, electronic permittivities of main-group and closed-shell compounds were typically 4% too high (65 crystals), and static ones under 20 were 4% off (85, mostly measured at room temperature)."}, "notes": ["The indices and the reflectance, at normal incidence, hold well below the gap and above the vibrations, and the polarisability is by Clausius and Mossotti's relation. A single permittivity is a mean over directions, and the single index and the reflectance follow from the mean electronic permittivity. The principal indices are listed lowest first, and the birefringence is their spread.", "Tensors have x along a and y in the plane of a and b, and a Born tensor is that of the atom at its site's listed position, with a row for each direction of the field.", "The listed frequencies are harmonic, at Γ and transverse, with each degenerate set given once. Stability away from Γ wasn't calculated.", "The remaining notes are on the crystal's structure and ground state.", "The gap in r²SCAN is typically 20 to 30% too narrow, by our tests."], "values": {"static_permittivity": 9.49, "electronic_permittivity": 3.43, "ionic_permittivity": 6.06, "refractive_index": 1.85, "principal_refractive_indices": [1.812, 1.812, 1.93], "birefringence": 0.118, "reflectance_below_the_gap": 0.089, "electronic_polarisability_Å3_per_formula_unit": 8.06, "static_permittivity_tensor": [[8.96, 0, 0], [0, 8.96, 0], [0, 0, 10.5]], "electronic_permittivity_tensor": [[3.28, 0, 0], [0, 3.28, 0], [0, 0, 3.72]], "born_charges_e": [{"site": "Lu", "mean": 3.98, "tensor": [[3.92, 0, 0], [0, 3.92, 0], [0, 0, 4.11]]}, {"site": "As", "mean": 3.63, "tensor": [[3.35, 0, 0], [0, 3.35, 0], [0, 0, 4.2]]}, {"site": "O", "mean": -1.9, "tensor": [[-1.07, 0, 0], [0, -2.56, -0.5], [0, -0.4, -2.08]]}], "infrared_active_frequencies_cm-1": [179, 222, 309, 329, 448, 794, 860], "permittivity_that_each_adds": [2.25, 1.65, 0.07, 0.9, 0.42, 0.57, 0.2], "other_optical_frequencies_cm-1": [94, 114, 126, 155, 208, 225, 245, 250, 344, 402, 431, 492, 508, 830, 878, 887, 895], "highest_polar_longitudinal_frequency_cm-1": 941}, "structure": {"origin_choice": 2, "cell": {"a": 6.958, "c": 6.234}, "sites": [["Lu", "4a", 0, 0.75, 0.125], ["As", "4b", 0, 0.25, 0.375], ["O", "16h", 0, 0.067, 0.1976]], "relaxed_in": "r²SCAN", "starting_structure": "a measured one from the Crystallography Open Database"}, "measured": ["The measured highest Raman-active phonon that isn't an LO mode is 905 cm⁻¹, the highest Raman-active mode, at room temperature, by Raman scattering, on a single crystal (Barros de Oliveira, thesis, 2012).", "A measured frequency includes anharmonicity, which a harmonic one leaves out, and a mode that the measurement doesn't see can lie higher."], "ground_state": {"method": "r²SCAN", "program": "dft", "energy_above_hull_meV_per_atom": 0, "magnetic_order": "none"}, "notes_on_the_results": {"notes": ["Of the 6.06 that the ions add to the mean permittivity, 2.25 comes from the vibration at 179 cm⁻¹ (kinetic energy 43% Lu, 29% O and 28% As), 1.65 from that at 222 cm⁻¹ (43% Lu, 39% O and 19% As) and 0.90 from that at 329 cm⁻¹ (87% O and 13% As). The polar vibrations' mean frequency, weighted by what each adds and taken over inverse squares, is 229 cm⁻¹.", "The lowest optical vibration's kinetic energy is 100% O, and the highest one's 100% O.", "The structure's symmetry forbids piezoelectricity."]}, "run_times": {"this_property": ["r²SCAN DFPT Γ-point phonons, permittivity and Born charges with their ground state (12 atoms, 4×4×4 k-mesh, further k-points of its own for the field's response): 53 s on 4 vCPUs (Intel Xeon Platinum 8488C)."]}}